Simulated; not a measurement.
{"formula": "HfSnO4", "space_group": "I4_1md", "property": "piezoelectric response", "method": {"name": "r²SCAN, from the Berry phases and stresses of strained cells, the Born charges and the vibrations at Γ, at 0 K", "program": "dft", "known_error": "In our tests of r²SCAN on three crystals like wurtzite, d₃₃ was 2 to 20% from the measured one, and a soft crystal's coefficients, or those whose electrons' and atoms' parts largely cancel, can be much further off."}, "notes": ["The coefficients are the independent ones of one domain, in Voigt's notation, with x along a and y in the plane of a and b. e is for a held strain, and d for a free crystal. Both change sign in the inverted crystal.", "The values leave out spin–orbit coupling.", "The remaining notes are on the crystal's structure and ground state.", "The gap in r²SCAN is typically 20 to 30% too narrow, by our tests."], "caution": "Some of these results are doubtful; see the notes after them.", "values": {"largest_longitudinal_e_C_per_m2": 0.14, "largest_longitudinal_d_pC_per_N": 0.4, "largest_shear_d_pC_per_N": 0.7, "size_of_hydrostatic_d_pC_per_N": 0.1, "largest_longitudinal_g_mV_m_per_N": 3.2, "largest_thickness_coupling_k2_percent": 0.0, "largest_shear_thickness_coupling_k2_percent": 0.0, "largest_clamped_film_e31f_C_per_m2": 0.06, "largest_harvesting_figure_GPa": 0.03, "e_C_per_m2": {"e15": 0.07, "e31": -0.02, "e33": 0.14}, "d_pC_per_N": {"d15": 0.7, "d31": -0.2, "d33": 0.5}, "elastic_constants_GPa": {"C11": 436, "C12": 21.5, "C13": 157, "C33": 434, "C44": 104, "C66": 41.4}}, "structure": {"cell": {"a": 6.788, "c": 6.439}, "sites": [["Hf", "4a", 0, 0, 0], ["Sn", "4a", 0, 0, 0.4966], ["O", "8b", 0, 0.1952, 0.7461], ["O", "8b", 0, 0.1949, 0.25]], "relaxed_in": "r²SCAN", "starting_structure": "a calculated one from the Alexandria database"}, "ground_state": {"method": "r²SCAN", "program": "dft", "energy_above_hull_meV_per_atom": 50, "magnetic_order": "none"}, "notes_on_the_results": {"notes": ["The longitudinal e is largest in size along c, at +0.14 C/m². Of that, 0.00 comes from the electrons with the atoms held, and +0.14 from the atoms' shifts, to which the vibration at 262 cm⁻¹ (49% Hf, 40% Sn and 10% O, by kinetic energy) gives +0.15.", "A plate's most nearly longitudinal thickness vibration has a coupling k² of under 0.1%, however the plate is cut. A shear thickness vibration's k² is under 0.1% in any cut.", "In a film that its substrate holds in the plane, the transverse coefficient e₃₁,f, which is the charge on its faces for a stretch in the plane, is up to 0.06 C/m² in size, with the film's normal along c. With that normal, e₃₁,f is −0.06 C/m² for any stretch in the plane. Of the −0.06, 0.00 comes from the electrons with the atoms held, and −0.06 from the atoms' shifts, to which the vibration at 375 cm⁻¹ (74% O and 25% Sn, by kinetic energy) gives −0.05. The harvesting figure e₃₁,f²/ε is under 0.1 GPa.", "In size, the largest longitudinal d is 0.4 pC/N, along c. The largest voltage coefficient g of a plate with electrodes on its faces, which is d over the free crystal's permittivity, both along its normal, is 3.2 mV m/N, along c. The largest shear coefficient of any cut is 0.7 pC/N in size, with the field along any direction normal to c, and the shear in a plane that contains the field. The hydrostatic coefficient, which is the polarisation that an equal pressure on all sides gives, is 0.1 pC/N in size. For a field along the polar axis, in whichever sense gives the larger result, the least of the three principal strain coefficients is −0.2 pC/N. That is no further from zero than its error of 0.8 pC/N, so its sign isn't settled.", "The remaining notes are on the crystal's structure and ground state.", "Learned potentials relaxed some other structures of this formula and put them higher, and DFT didn't calculate them, so one may still be lower."]}, "run_times": {"this_property": ["r²SCAN DFPT Γ-point phonons, permittivity and Born charges with their ground state (12 atoms, 4×4×4 k-mesh, further k-points of its own for the field's response): 30 s on 16 vCPUs (AMD EPYC).", "r²SCAN single point with Berry-phase polarisation, 5 runs (12 atoms, 5×5×5 k-mesh): 16 to 27 s each on 4 vCPUs (Intel Xeon), summing to 1.9 min.", "Together these used 15 vCPU-minutes."]}}